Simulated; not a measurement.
{"formula": "MgHf2N3", "space_group": "Pnma", "property": "plasma frequency and Fermi velocity", "method": {"name": "r²SCAN", "program": "The DFT code and BoltzTraP2 26.3.1", "known_error": "In our tests on 28 metals, its plasma frequencies missed the measured ones by 13% in the median and were mostly too high, most of all in the magnets Fe and FeSn, at 1.7 and 2.6 times the measured."}, "notes": ["BoltzTraP2 interpolated the bands from 2370 irreducible k-points. The sums over the Fermi surface are at 300 K, without spin–orbit coupling. The plasma frequency is Drude's, unscreened. All electrons are taken to have one mean free path λ, which isn't calculated. Correlations that make electrons heavier are left out."], "values": {"plasma_frequency_eV": 4.89, "rms_fermi_velocity_1e5_m_per_s": 8.08, "resistivity_times_mean_free_path_1e-16_ohm_m2": 17.6, "lowest_plasma_frequency_eV": 4.07, "highest_plasma_frequency_eV": 6.11, "resistivity_times_mean_free_path_along_best_axis_1e-16_ohm_m2": 12.0, "resistivity_times_mean_free_path_along_worst_axis_1e-16_ohm_m2": 23.9}, "structure": {"cell": {"a": 6.336, "b": 4.472, "c": 9.488}, "sites": [["Mg", "4c", 0.1205, 0.25, 0.0809], ["Hf", "4c", 0.123, 0.25, 0.7535], ["Hf", "4c", 0.1285, 0.25, 0.4169], ["N", "4c", 0.37, 0.25, 0.5863], ["N", "4c", 0.3738, 0.25, 0.9175], ["N", "4c", 0.3778, 0.25, 0.2504]], "relaxed_in": "r²SCAN", "starting_structure": "a calculated one from the Alexandria database"}, "ground_state": {"method": "r²SCAN", "program": "dft", "energy_above_hull_meV_per_atom": 5, "magnetic_order": "none"}, "notes_on_the_results": {"notes": ["The plasma frequency is 6.11 eV along b, 4.24 along c and 4.07 along a, with a root mean square of 4.89. On their own k-mesh, these sums have 0.16 states per eV and atom at the Fermi level.", "The resistivity times λ is 12.0 × 10⁻¹⁶ Ω m² along b, 21.7 along c and 23.9 along a, with a harmonic mean of 17.6."]}, "run_times": {"this_property": ["r²SCAN single point with band energies, 10 runs (24 atoms, 168 k-points): from 21 s (bands at 64 k-points) to 1.7 min (bands at 1,185 k-points) on 16 vCPUs (AMD EPYC), summing to 8.7 min.", "BoltzTraP2, band interpolation and Boltzmann transport, 5 runs (24 atoms, 6 bands): from 7 s (144 irreducible k-points) to 35 s (2,370 irreducible k-points) on 4 vCPUs (AMD EPYC), summing to 71 s.", "Together these used 2.4 vCPU-hours."]}}